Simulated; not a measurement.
{"formula": "K3Pu2TiS6", "space_group": "C2/m", "property": "magnetic ground state among collinear orders", "method": {"name": "r²SCAN", "program": "dft", "known_error": "On compounds of Ce, Yb and the actinides in our tests, it told rightly whether a magnet has a net moment or is an antiferromagnet in 29 of 41, and gave moments to 30 of 43 that have no magnetic order."}, "notes": ["The moments are spins alone, and a site's is that within a sphere whose radius is about 0.4 of its atom's shortest bond.", "A label such as S1 counts that element's sites, in the structure's order.", "The values with spin–orbit coupling rest on a further run, with no atom moved and the spins started along c. All the others leave it out. A small change in an actinide's spin doesn't show that the coupling matters little.", "A partly filled 5f shell has several states in r²SCAN, and a calculation can end in one that is up to 0.1 eV per atom above the lowest, with another gap and another ranking of the magnetic orders.", "The moments on plutonium are the spins alone, without the orbital moment, which opposes the spin and is usually as large or larger. The real moments on plutonium, and their order, may be quite different, or they may vanish. With five 5f electrons plutonium's real moment is about 1 μB at most, and with six it is zero, so a larger spin here doesn't mean a larger real moment.", "r²SCAN puts the filled 5f levels of plutonium too high and the empty ones too low, so the real gap may be much wider than r²SCAN's.", "The ground state's two gaps alone don't show whether spin–orbit coupling has inverted the bands.", "With spin–orbit coupling a gap in r²SCAN is usually too narrow, unless the bands are inverted, so it needn't be nearer the real one than the gap without."], "caution": "Some of these results are doubtful; see the notes after them.", "values": {"magnetic_order": "ferromagnetic", "kind_of_order_is_decided_in_this_method": false, "net_moment_μB_per_formula_unit": 11.0, "magnetisation_T": 0.42, "site_moments_μB": {"Pu": 4.73, "Ti": 0.84, "S1": -0.05, "S2": -0.05}, "with_spin_orbit": {"sizes_of_spin_moments_μB": {"Pu": 4.54, "Ti": 0.87}, "net_spin_moment_μB_per_formula_unit": 10.69}, "without_it_on_the_same_k_points": {"sizes_of_spin_moments_μB": {"Pu": 4.73, "Ti": 0.85}, "net_spin_moment_μB_per_formula_unit": 11.0}, "list_of_orders": [{"order": "spins opposed in none of the Pu–Ti pairs at 3.99 Å, none of the Pu–Pu pairs at 4.01 Å and all of the Pu–Ti pairs at 7.63 Å", "energy_meV_per_magnetic_atom": 0.0}, {"order": "parallel spins", "energy_meV_per_magnetic_atom": 0}, {"order": "spins opposed in 1/4 of the Pu–Ti pairs at 3.99 Å, 1/3 of the Pu–Pu pairs at 4.01 Å and 1/4 of the Pu–Ti pairs at 7.63 Å", "energy_meV_per_magnetic_atom": 3.7}, {"order": "spins opposed in all of the Pu–Ti pairs at 3.99 Å, none of the Pu–Pu pairs at 4.01 Å and none of the Pu–Ti pairs at 7.63 Å", "energy_meV_per_magnetic_atom": 16.5}, {"order": "Pu opposed to Ti (spins opposed in all of the Pu–Ti pairs at 3.99 Å, none of the Pu–Pu pairs at 4.01 Å and all of the Pu–Ti pairs at 7.63 Å)", "energy_meV_per_magnetic_atom": 16.8}]}, "structure": {"cell": {"a": 6.924, "b": 12.059, "c": 7.65, "beta": 107.89}, "sites": [["K", "2a", 0, 0, 0], ["K", "4g", 0, 0.3308, 0], ["Pu", "4h", 0, 0.1654, 0.5], ["Ti", "2d", 0, 0.5, 0.5], ["S", "4i", 0.2547, 0, 0.7], ["S", "8j", 0.2196, 0.3458, 0.6972]], "relaxed_in": "r²SCAN", "starting_structure": "a calculated one from the Alexandria database"}, "ground_state": {"method": "r²SCAN", "program": "dft", "energy_above_hull_meV_per_atom": 39}, "notes_on_the_results": {"notes": ["By their coarse meshes of k-points, the list's energies can be several meV off.", "The magnetic order is undecided, since an order that lay near or below parallel spins in rougher runs has no final run on this structure. The values are for the lowest that has one.", "This is the lowest state found from 13 collinear starts. The list's distances and energies, per Pu or Ti atom, are from rougher runs with fewer k-points, on the structure to which parallel spins first relaxed. With the two compared states relaxed and with the full k-points, the best other state (spins opposed in 1/4 of the Pu–Ti pairs at 3.99 Å, 1/3 of Pu–Pu at 4.01 Å and 1/4 of Pu–Ti at 7.63 Å) lies 4.6 meV per Pu or Ti atom higher. The list leaves out further states, from +7.3 up.", "Parallel spins gain 8.3 meV per Pu or Ti atom by a distortion that changes the crystal's symmetry, to which an opposed order led. Much of that gain may come from another filling of the f orbitals, and not from the atoms' moves.", "A distortion to a lower symmetry strains the crystal by up to 0.6% and shifts atoms by up to 0.05 Å, which is averaged out in the structure that is given. Before that averaging, Ti has 6 S at 2.53 to 2.64 Å; Pu has 6 S at 2.78 to 2.83 Å.", "Another order, which lay level with parallel spins in the rougher runs, has no final run on this state's structure. So their lead may be smaller."]}}